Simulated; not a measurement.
{"fragment": "N2H4", "formula": "H4N2", "covered_by": "(EtCp)*, 3 in the cell, or 1.9 a nm²", "abbreviations": {"EtCp": "ethylcyclopentadienyl, C7H9"}, "face": "Ru(0001)", "about": "Part of a network of reactions for the thermal atomic layer deposition of Ru on itself. The slab was cut from the crystal at rev-vdW-DF2's lattice (a = 2.711, c = 4.276 Å), and is 6.4 Å thick, with its lowest 50% of atoms held. In rev-vdW-DF2's tests of this slab with Cl, CO and an adatom, a finer k-mesh than the energies' moved an energy of adsorption by up to 0.01 eV (0.5%), a wider cell (where the site was the same) by 0.01 eV (0.6%), and more held layers by 0.07 eV (3.3%), where the percentages are of those energies' mean size.", "method": "Plane-wave PAW DFT in our DFT code. rev-vdW-DF2 made the structures and vibrations, from starts that learned potentials proposed, and r²SCAN+rVV10, optB88-vdW and RPBE are single points on those structures. optB88-vdW is close kin to rev-vdW-DF2, so their agreement shows little. RPBE has no dispersion, so it binds large fragments too weakly, to the slab and to each other. A star marks what is adsorbed. Energies are electronic, with no zero-point energy unless they say so. PET-MAD ran with D3 dispersion. The slab is Ru100, with its lowest 50 atoms held, in a cell of 1.59 nm² by 25 Å, with a dipole correction. Its k-mesh is 2×2 shifted for structures and 3×3 shifted for energies, which are extrapolated from a Gaussian smearing of 0.2 eV. Each energy had a search for lower electronic states. rev-vdW-DF2's also tested for a magnet, and the other methods have spin only where it found one. In a bond or a structure the slab's atoms are marked (s) and the layer's (l), and z is from the slab's highest atom under the layer alone. Atoms count as bonded within 1.22 times the sum of their covalent radii plus 0.1 Å, and hollows of different stacking aren't told apart. Wavenumbers are with the slab held still, so by the reduced mass the stretch of a bond to one of its atoms is too low, by up to about half where that atom is much the lighter. The layer is held still too, so the stretch of a heavy atom's bond to one of its light atoms can be several times too low. The layer's copies are spectators, and whatever the equation names is added to them. Every structure has that same count, which stay whole on the slab but are arranged anew, and its energy is taken against the layer alone, as its own search arranged it, which needn't be the lowest way. What is added can squeeze the spectators into the rest of a small cell, which can cost more than on a wide face at this coverage. Only a metal atom that is added, bare or in a complex, may bond to spectators, and not if one of its ligands is their like. Any other bond to one counts as another species, and so as another step. Whether such a layer would form, or last at a process's temperature, isn't tested here.", "the_layer_alone_in_rev-vdW-DF2": {"copies_by_their_bonds": {"C to 1 Ru (×4); C to 2 Ru": 2, "C to 1 Ru (×5)": 1}}, "known_errors": ["Against 9 binding energies of H, O and small molecules on Ru, Rh and Ir, derived from measurements, the mean absolute error was 0.33 eV (29% of the mean size) in rev-vdW-DF2, 0.49 (43%) in r²SCAN+rVV10, 0.33 (29%) in optB88-vdW and 0.29 (25%) in RPBE. In rev-vdW-DF2, all of them were too strong. RPBE's error is mostly that of NH₃ and two alkanes, which it binds too weakly or not at all. In rev-vdW-DF2, 7 differences between them of over 0.2 eV (0.61 on average) were 25% off, and 100% had the right sign. So rev-vdW-DF2 missed our pass mark (0.2 eV and 25%, with differences under 50% off and 85% right in sign). Trends between faces are barely tested. No measured case had a halogen, a precursor or a large ligand, or was on Mo or a compound.", "That check is of clean faces. Among spectators only two values were checked, water's binding among O on Ru and CO's barrier to burning among O on Rh (with 0.44 of a layer, against the measured 0.5), and the mean absolute error was 0.18 eV (20% of the mean size) in rev-vdW-DF2, 0.33 (37%) in r²SCAN+rVV10, 0.18 (21%) in optB88-vdW and 0.27 (30%) in RPBE. These are too few for a pass.", "A lower arrangement may exist. A fragment that is no step's reactant has seldom had such a start.", "Of 161 random states and tops on covered faces, a search twice as long from another seed found one lower by over 0.1 eV for 29 (18%), by 1.12 eV at most, and only a higher one for 25. It found one for 1 of the 2 that had none.", "In 14 random cases with no spin in the narrower cells, VASP's r²SCAN+rVV10 gave the saddles' heights over their two ends within 0.008 eV of this program's on average (1.0% of their mean size), and 0.04 eV at worst."], "search": "The learned potential PET-MAD relaxed 73 starts, and then 48 changes to the lowest. Another learned potential relaxed the lowest again. DFT relaxed 4 of the proposed structures.", "reaction": "N2H4(g) → N2H4*", "its_energy_eV": {"covered": {"rev-vdW-DF2": -1.1, "r²SCAN+rVV10": -1.27, "optB88-vdW": -1.07, "RPBE": 0.15, "range": "1.42 eV, 158% of their mean size (0.20 eV without RPBE)", "signs": "differ, but only by RPBE's"}, "clean": {"rev-vdW-DF2": -1.74, "r²SCAN+rVV10": -1.91, "optB88-vdW": -1.68, "RPBE": -0.78}}, "rise_from_the_clean_face_eV": {"rev-vdW-DF2": 0.63, "r²SCAN+rVV10": 0.64, "optB88-vdW": 0.6, "RPBE": 0.93, "range": "0.33 eV, 47% of their mean size (0.04 eV without RPBE)", "signs": "agree"}, "in_rev-vdW-DF2": {"bonded": "N to 1 Ru (×2)", "bonded_on_the_clean_face": "N to 1 Ru (×2)", "bonds_to_the_slab_Å": {"N1–Ru(s)": [2.23], "N4–Ru(s)": [2.2]}, "own_bonds_Å": {"N1–H2": 1.03, "N1–H3": 1.03, "N1–N4": 1.47, "N4–H5": 1.03, "N4–H6": 1.03}, "bader_charge_e": 0.14, "bader_charges_e": {"N1": -0.68, "H2": 0.38, "H3": 0.36, "N4": -0.68, "H5": 0.4, "H6": 0.37}, "work_function_eV": {"the_layer_alone": 3.76, "with_it": 3.32}, "wavenumbers_cm-1": "127 174 187 292 386 453 483 853 1010 1046 1137 1323 1526 1538 3218 3247 3320 3338", "to_the_nearest_spectators_Å": ["H3–H(l) 2.06", "H6–H(l) 2.12", "H5–H(l) 2.21"], "structure_Å": "N1 0.00 0.00 2.04; H2 -0.77 -0.64 2.28; H3 0.75 -0.08 2.74; N4 -0.53 1.37 2.03; H5 0.24 2.01 2.25; H6 -1.28 1.48 2.73; Ru(s) 0.39 -0.51 -0.10; Ru(s) -0.92 1.82 -0.09; H(l) 1.73 -1.88 2.55; H(l) -2.91 0.21 2.27; H(l) 2.36 2.52 2.66"}, "notes": ["Some of the clean face's values are from a cell of another width."], "run_times": ["a search for a fragment's layers with the learned potential PET-MAD (244 atoms): 4,527 s on 16 vCPUs (AMD EPYC).", "anneals by molecular dynamics, and relaxations with a learned potential, and not DFT (148 atoms): 138 s on one shared H100.", "relaxations with a learned potential, and not DFT, 2 runs (148 to 154 atoms): 2 s each on one shared H100.", "rev-vdW-DF2 relaxation of a slab in our DFT code, 8 runs (148 to 154 atoms): 525 to 1,387 s each on 16 vCPUs (AMD EPYC, Intel Xeon).", "rev-vdW-DF2 single point on a slab in our DFT code, with a search for lower electronic states, 5 runs (148 to 154 atoms): 71 to 2,615 s each on 16 vCPUs (AMD EPYC, Intel Xeon).", "a search for a fragment's poses with the learned potential PET-MAD (106 atoms): 143 s on 16 vCPUs (AMD EPYC).", "a search for a fragment's poses among spectators with the learned potential PET-MAD (154 atoms): 918 s on 16 vCPUs (AMD EPYC).", "r²SCAN+rVV10 single point on a slab in our DFT code, with a search for lower electronic states, 2 runs (148 to 154 atoms): 371 to 506 s each on 16 vCPUs (AMD EPYC, Intel Xeon).", "optB88-vdW single point on a slab in our DFT code, with a search for lower electronic states, 2 runs (148 to 154 atoms): 118 to 160 s each on 16 vCPUs (AMD EPYC).", "RPBE single point on a slab in our DFT code, with a search for lower electronic states, 2 runs (148 to 154 atoms): 97 to 211 s each on 16 vCPUs (AMD EPYC, Intel Xeon).", "rev-vdW-DF2 force constants of an adsorbate by finite differences in our DFT code (154 atoms): 1,407 s on 16 vCPUs (Intel Xeon)."]}